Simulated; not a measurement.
{"formula": "Pb4Zr3TiO12", "space_group": "Pm", "property": "orbital make-up of the electronic states", "method": {"name": "r²SCAN, with Löwdin's projections of the states", "program": "our DFT code", "known_error": "In our tests on 61 crystals, our DFT code and VASP agreed within 0.05 eV on a centre and 1 point on a share nine times in ten, but another choice of orbitals often changes a share by 10 to 60% of itself, and typically moves a centre by 0.1 eV, or by 0.3 for an early metal's d and 0.7 for a metal's p."}, "notes": ["Our DFT code projects the states on free atoms' orbitals, made orthogonal by Löwdin's method, and our own script averages over energy, so counts and shares are approximate.", "A shell's centre is the mean energy of the middle 80% of its filled states, over all its element's atoms, and its marks are the means around their 10% and 90% points. Its count includes its share of the bonds, so a formally empty shell has one too.", "What a shell has below the lowest energy that is counted, as in the 2s bands of N, O and F, is left out, so its count can be short.", "Energies are from the valence-band top, and states are counted down to −12 eV, or −17 for Pb 6s. A shell may have gaps between its marks, so its centre is a mean and needn't be a level. Weight in a distant band can pull a mark far out, and the centre too.", "The shares of the highest filled and the lowest empty state are means over any states that are degenerate with them. Those within 0.3 eV can differ, since a flatter band nearby can outweigh that state.", "The rest of the states lies in shells that aren't named, such as most elements' outer s, or in no orbital, as between the atoms. Most metals' empty p shells aren't projected on, so their neighbours' counts and shares take in part of that weight.", "These states are calculated without spin–orbit coupling, which would split Pb 6p.", "The remaining notes are on the crystal's structure and ground state.", "In a wide-gap oxide of Ti, V, Nb, Ta, Mo or W, the gap in r²SCAN is typically 0 to 15% below the measured edge of absorption, by our tests.", "With spin–orbit coupling a gap in r²SCAN is usually too narrow, so it needn't be nearer the real one than the gap without."], "structure": {"cell": {"a": 4.212, "b": 11.591, "c": 5.823, "beta": 91.01}, "sites": [["Pb", "1a", 0, 0, 0], ["Pb", "1b", -0.0028, 0.5, -0.0048], ["Pb", "2c", 0.9923, 0.2619, 0.4875], ["Zr", "1a", 0.5539, 0, 0.4537], ["Zr", "2c", 0.552, 0.2543, 0.9497], ["Ti", "1b", 0.532, 0.5, 0.451], ["O", "1a", 0.0767, 0, 0.4091], ["O", "1b", 0.1089, 0.5, 0.4264], ["O", "2c", 0.0753, 0.2604, 0.916], ["O", "2c", 0.6038, 0.1205, 0.1707], ["O", "2c", 0.6057, 0.3793, 0.6688], ["O", "2c", 0.6053, 0.1352, 0.6739], ["O", "2c", 0.6121, 0.3836, 0.1927]], "relaxed_in": "r²SCAN", "starting_structure": "a calculated one from the Materials Project"}, "values": {"filled_shells": {"Pb 6s": {"electrons_per_atom": 1.8, "centre_eV": -5.49, "lower_mark_eV": -7.1, "upper_mark_eV": -0.7}, "Pb 6p": {"electrons_per_atom": 0.9, "centre_eV": -2.89, "lower_mark_eV": -4.3, "upper_mark_eV": -1.0}, "Zr 4d": {"electrons_per_atom": 1.8, "centre_eV": -3.28, "lower_mark_eV": -5.3, "upper_mark_eV": -1.5}, "Ti 3d": {"electrons_per_atom": 2.0, "centre_eV": -3.09, "lower_mark_eV": -4.7, "upper_mark_eV": -1.5}, "O 2p": {"electrons_per_atom": 4.9, "centre_eV": -2.22, "lower_mark_eV": -4.2, "upper_mark_eV": -0.8}}, "shares_within_0.3_eV_of_the_valence_band_top_percent": {"O 2p": 71, "Pb 6s": 21, "Pb 6p": 5, "Zr 4d": 1, "Ti 3d": 1, "the rest": 2}, "shares_within_0.3_eV_of_the_conduction_band_bottom_percent": {"Ti 3d": 67, "Zr 4d": 13, "Pb 6p": 11, "O 2p": 7, "the rest": 2}, "shares_of_the_highest_filled_state_percent": {"O 2p": 71, "Pb 6s": 22, "Pb 6p": 4, "the rest": 2}, "shares_of_the_lowest_empty_state_percent": {"Ti 3d": 66, "Zr 4d": 16, "Pb 6p": 11, "O 2p": 5, "the rest": 2}}, "ground_state": {"method": "r²SCAN", "program": "our DFT code", "energy_above_hull_meV_per_atom": 31, "magnetic_order": "none"}, "run_times": {"this_property": ["Our DFT code, r²SCAN single point with density of states (20 atoms, 90 k-points, 650-point k-mesh for the density of states): 66 s on 16 vCPUs (AMD EPYC)."]}}